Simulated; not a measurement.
{"formula": "Zr3NbAl2C2", "space_group": "P3m1", "property": "relaxed structure and formation energy", "method": {"name": "r²SCAN", "program": "dft", "known_error": "On alloys and other crystals with few anions or none in our tests, it missed measured formation enthalpies by 0.05 eV per atom and volumes by 1.5% on average. Its competing phases and elements may have used any of our builds. Put on one zero, their energies agreed within 0.13 meV per atom in nine of ten, but about one magnetic run in fifty ended in another state."}, "notes": ["A learned potential took the relaxation's first steps, and DFT finished it. No distortion of lower symmetry was looked for, except any that an order of spins or orbitals brings, so the crystal may be unstable against one.", "The hull is built from a list of measured and predicted phases of these elements, in the same method. Most of those were relaxed by a learned potential and then loosely by DFT, which in a few left the potential's cell as it was.", "In our tests the cohesive energies of 22 transition metals missed by 0.4 eV per atom on average, and a compound carries its elements' errors in proportion.", "The states at the Fermi level are averaged over about 0.1 eV.", "A label such as Zr1 counts that element's sites, in the structure's order.", "The formation energy is relative to ω-Zr (lower in r²SCAN than its usual form), bcc Nb, fcc Al and graphite.", "Our list of phases has no other structure of this formula, so none was compared."], "values": {"formation_energy_eV_per_atom": -0.696, "energy_above_hull_meV_per_atom": 66, "cohesive_energy_eV_per_atom": 6.44, "band_gap_eV": 0.0, "states_at_fermi_level_per_eV_per_atom": 0.37, "unenhanced_sommerfeld_coefficient_mJ_per_K2_per_mol_of_atoms": 0.87, "density_g_per_cm3": 5.57, "volume_Å3_per_atom": 16.58, "magnetic_order": "none", "dimensions_of_bonding": 3, "is_polar": true, "nearest_neighbours_Å": {"Nb–C": 2.22, "Zr–C": 2.27, "Nb–Al": 2.9, "Zr–Al": 3.03}, "neighbours": {"Zr1": "3 C at 2.29 Å, 3 Al at 3.04 Å, 3 Nb at 3.12 Å and 6 Zr at 3.26 Å", "Zr2 and Zr3": "3 C at 2.27 to 2.29 Å, 3 Al at 3.03 to 3.04 Å and 9 Zr at 3.19 to 3.26 Å", "Nb": "3 C at 2.22 Å, 3 Al at 2.90 Å, 3 Zr at 3.12 Å and 6 Nb at 3.26 Å", "Al1": "3 Nb at 2.90 Å, 3 Zr at 3.03 Å and 6 Al at 3.26 Å [anticuboctahedron]", "Al2": "6 Zr at 3.04 Å and 6 Al at 3.26 Å [anticuboctahedron]", "C1": "6 Zr (3 at 2.27 and 3 at 2.29 Å) [CZr₆ octahedron]", "C2": "3 Nb at 2.22 Å and 3 Zr at 2.29 Å [CNb₃Zr₃ octahedron, angles 87 to 94°]"}, "lowest_mixture_of_other_formulas": [{"formula": "Zr6C5", "space_group": "C2/m", "share_of_atoms": 0.491, "formation_energy_eV_per_atom": -0.975, "structure_is_from": "Alexandria"}, {"formula": "ZrAl2", "space_group": "P6_3/mmc", "share_of_atoms": 0.268, "formation_energy_eV_per_atom": -0.607, "structure_is_from": "the Materials Project"}, {"formula": "Nb2Al", "space_group": "P4_2/mnm", "share_of_atoms": 0.134, "formation_energy_eV_per_atom": -0.349, "structure_is_from": "the Materials Project"}, {"formula": "Zr2Nb4Al3C3", "space_group": "C2/c", "share_of_atoms": 0.107, "formation_energy_eV_per_atom": -0.689, "structure_is_from": "OQMD"}], "energy_above_that_mixture_meV_per_atom": 66}, "structure": {"cell": {"a": 3.257, "c": 14.434}, "sites": [["Zr", "1a", 0, 0, 0], ["Zr", "1a", 0, 0, 0.3315], ["Zr", "1b", "1/3", "2/3", 0.5099], ["Nb", "1b", "1/3", "2/3", 0.8275], ["Al", "1a", 0, 0, 0.6742], ["Al", "1b", "1/3", "2/3", 0.1656], ["C", "1c", "2/3", "1/3", 0.42], ["C", "1c", "2/3", "1/3", 0.9093]], "relaxed_in": "r²SCAN", "before_relaxation": {"source": "a calculated one, made by putting other elements into a structure from the Materials Project or the Crystallography Open Database and relaxing it with the learned potential PET-OMat", "space_group": "P3m1", "cell": {"a": 3.27, "c": 14.413}, "sites": [["Zr", "1a", 0, 0, 0], ["Zr", "1a", 0, 0, 0.333], ["Zr", "1b", "1/3", "2/3", 0.5106], ["Nb", "1b", "1/3", "2/3", 0.8289], ["Al", "1a", 0, 0, 0.676], ["Al", "1b", "1/3", "2/3", 0.1663], ["C", "1c", "2/3", "1/3", 0.4215], ["C", "1c", "2/3", "1/3", 0.9103]]}}, "notes_on_the_results": {"notes": ["Through its 3 C, Zr1 shares edges with 3 Nb, and corners with 6 Zr (Zr–C–Zr 91°) and 3 Nb. Through their 3 C, Zr2 and Zr3 each share edges with 3 Zr, and corners with 9 Zr (Zr–C–Zr 91 to 180°). Through its 3 C, Nb shares edges with 3 Zr, and corners with 3 Zr and 6 Nb (Nb–C–Nb 94°). That count leaves out Al.", "No lower state came from starting with parallel spins."]}, "run_times": {"relaxation_and_ground_state": ["The learned potential PET-MAD, first guess at the structure, which DFT may not use (8 atoms): 14 s on 4 vCPUs (AMD EPYC).", "r²SCAN single point, 5 runs (8 atoms): from 7 s (288 k-points, light settings) to 15 s (900 k-points) on 4 vCPUs (AMD EPYC), summing to 59 s.", "r²SCAN relaxation (8 atoms, 288 k-points, 5 steps): 18 s on 4 vCPUs (AMD EPYC).", "r²SCAN relaxation (8 atoms, 900 k-points, 4 steps): 11 s on 16 vCPUs (AMD EPYC).", "r²SCAN single point with band energies (8 atoms, 432 k-points, bands at 221 k-points): 9 s on 16 vCPUs (AMD EPYC).", "Together these used 11 vCPU-minutes."]}}